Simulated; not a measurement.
{"formula": "Y6SbAs2Se3", "space_group": "C2/m", "property": "electric field gradients and quadrupole couplings", "method": {"name": "r²SCAN+rVV10", "program": "dft", "known_error": "In our tests on 74 crystals, 83 quadrupole couplings of various elements lay typically 10% from the measured ones, and within 25% four times in five, though small ones can be far off."}, "notes": ["The gradients are for atoms at rest. Vzz is the tensor's principal value of largest size. A coupling is the size of eQVzz/h, for the isotope's tabulated quadrupole moment Q (Stone, IAEA, INDC(NDS)-0833, 2021). A site's number counts its element's sites in the structure's order.", "Spin–orbit coupling is left out, which can move the gradients at and beside Sb. In our tests it moved some heavy elements' by next to nothing, and Bi's in Bi₂Se₃ by over half."], "caution": "Some of these results are doubtful; see the notes after them.", "values": {"sites": {"Y1": {"Vzz_1e21_V_per_m2": -1.19, "asymmetry": 0.42}, "Y2": {"Vzz_1e21_V_per_m2": 0.56, "asymmetry": 0.03}, "Y3": {"Vzz_1e21_V_per_m2": 1.39, "asymmetry": 0.26}, "Sb": {"Vzz_1e21_V_per_m2": 1.59, "asymmetry": 0.37, "isotope": "121Sb", "quadrupole_coupling_size_MHz": 20.9, "highest_NQR_line_MHz": 6.11}, "As": {"Vzz_1e21_V_per_m2": 1.37, "asymmetry": 0.32, "Vzz_axis": "at 60° to its shortest bond (to Y)", "isotope": "75As", "quadrupole_coupling_size_MHz": 10.3, "highest_NQR_line_MHz": 5.25}, "Se1": {"Vzz_1e21_V_per_m2": -2.9, "asymmetry": 0.82}, "Se2": {"Vzz_1e21_V_per_m2": -2.31, "asymmetry": 0.13}}}, "structure": {"cell": {"a": 18.007, "b": 4.127, "c": 8.275, "beta": 103.07}, "sites": [["Y", "4i", 0.1708, 0, 0.0974], ["Y", "4i", 0.1707, 0, 0.5772], ["Y", "4i", 0.4954, 0, 0.739], ["Sb", "2a", 0, 0, 0], ["As", "4i", 0.3327, 0, 0.6649], ["Se", "2c", 0, 0, 0.5], ["Se", "4i", 0.3354, 0, 0.1669]], "relaxed_in": "r²SCAN+rVV10", "starting_structure": "a calculated one from the Alexandria database"}, "ground_state": {"method": "r²SCAN+rVV10", "program": "dft", "energy_above_hull_meV_per_atom": 16, "magnetic_order": "none"}, "notes_on_the_results": {"notes": ["At As, a coarser mesh of k-points changes the gradient by 7%.", "By Löwdin's projections, As's p orbital along the axis of Vzz holds 1.36 electrons, and the two across it 1.35 each on average. These counts move charge from anions to cations, so they compare only between sites with like neighbours, and to about 0.03 electron. In our tests an imbalance of under 0.2 electron followed the gradient poorly.", "At Y1, Y2, Y3, Sb, Se1 and Se2, a coarser mesh of k-points may change the gradient by up to a quarter, or by 0.04 × 10²¹ V/m² where it is small.", "Where the asymmetry is near 1, Vzz's sign and axis say little."]}, "run_times": {"this_property": ["r²SCAN+rVV10 single point with electric field gradients, 2 runs (12 atoms): 16 s (288 k-points) and 31 s (648 k-points) on 16 vCPUs (AMD EPYC).", "r²SCAN+rVV10 single point (12 atoms, 288 k-points): 25 s on 16 vCPUs (AMD EPYC).", "Together these used 19 vCPU-minutes."]}}